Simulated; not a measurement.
{"formula": "SrZn(CN2)2", "space_group": "Cmcm", "property": "effective masses", "method": {"name": "r²SCAN without spin–orbit coupling or phonons, as the bare bands' conductivity masses, averaged over each edge's carriers at 300 K", "program": "The DFT code and BoltzTraP2 26.3.1", "known_error": "In our tests against HSE06 with spin–orbit coupling, r²SCAN's mean masses were 8% off for the electrons of 12 semiconductors and 13% off for the holes of nine, which were mostly too light."}, "notes": ["A carrier's mass is the harmonic mean over directions.", "The distance to the next band is the least at one k-point, among the states within 0.1 eV of the edge.", "Coordinates of k are in the reciprocal axes of the conventional cell.", "The remaining notes are on the crystal's structure and ground state.", "The gap in r²SCAN is typically 20 to 30% too narrow, by our tests."], "values": {"electron_mass_mₑ": 1.0, "electron_masses_by_direction_mₑ": {"along a": 0.65, "along c": 0.85, "along b": 3.6}, "electron_density_of_states_mass_mₑ": 1.4, "effective_density_of_conduction_states_at_300_K_per_cm3": 4.2e+19, "conduction_bottom_at": "zone-boundary point k = (0, 1, 0)", "distance_to_the_next_conduction_band_eV": 0.06, "hole_mass_mₑ": 1.7, "hole_masses_by_direction_mₑ": {"along c": 0.93, "along b": 1.9, "along a": 8.0}, "hole_density_of_states_mass_mₑ": 2.4, "effective_density_of_valence_states_at_300_K_per_cm3": 9.4e+19, "valence_top_at": "Γ", "distance_to_the_next_valence_band_eV": 0.06}, "structure": {"cell": {"a": 3.601, "b": 19.968, "c": 6.367}, "sites": [["Sr", "4c", 0, 0.3783, 0.25], ["Zn", "4c", 0, 0.1199, 0.25], ["C", "4a", 0, 0, 0], ["C", "4c", 0, 0.7289, 0.25], ["N", "4c", 0, 0.6659, 0.25], ["N", "4c", 0, 0.7889, 0.25], ["N", "8f", 0, 0.0613, 0.506]], "relaxed_in": "r²SCAN", "starting_structure": "a calculated one from the Open Quantum Materials Database"}, "ground_state": {"method": "r²SCAN", "program": "dft", "energy_above_hull_meV_per_atom": 0, "magnetic_order": "none"}, "run_times": {"this_property": ["r²SCAN single point with band energies, 5 runs (16 atoms, 40 k-points): from 8 s (bands at 62 k-points) to 12 s (bands at 320 k-points) on 16 vCPUs (AMD EPYC), summing to 52 s.", "BoltzTraP2, band interpolation and Boltzmann transport (16 atoms, 5 bands, 480 irreducible k-points): 5 s on 4 vCPUs (Intel Xeon).", "Together these used 14 vCPU-minutes."]}}